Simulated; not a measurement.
{"formula": "InGaS3", "space_group": "P1", "property": "relaxed structure and formation energy", "method": {"name": "r²SCAN+rVV10", "program": "dft", "known_error": "On layered crystals in our tests, it missed measured formation enthalpies by 0.08 eV per atom and volumes by 1.9% on average. Its competing phases and elements may have used any of our builds. Put on one zero, their energies agreed within 0.13 meV per atom in nine of ten, but about one magnetic run in fifty ended in another state."}, "notes": ["The hull is built from a list of measured and predicted phases of these elements, in the same method. Most of those were relaxed by a learned potential and then loosely by DFT, which in a few left the potential's cell as it was.", "A label such as In1 counts that element's sites, in the structure's order.", "The formation energy is relative to fcc In, α-Ga and orthorhombic S₈.", "The relaxed crystal is itself among the listed phases, one from the Materials Project."], "caution": "Some of these results are doubtful; see the notes after them.", "structure": {"cell": {"a": 6.625, "b": 6.616, "c": 15.143, "alpha": 82.13, "beta": 85.87, "gamma": 60}, "sites": [["In", "1a", 0, 0, 0], ["In", "1a", -0.0095, 0.5864, 0.2643], ["In", "1a", 0.3277, 0.9339, 0.2645], ["In", "1a", 0.3368, 0.3343, 0.0005], ["In", "1a", 0.6746, 0.2399, 0.2723], ["Ga", "1a", 0.0218, 0.4032, 0.7084], ["Ga", "1a", 0.3099, 0.7591, 0.7085], ["Ga", "1a", 0.3476, 0.4928, 0.5139], ["Ga", "1a", 0.6655, 0.8425, 0.5782], ["Ga", "1a", 0.6649, 0.6664, 0.0155], ["S", "1a", 0.0018, 0.9477, 0.1635], ["S", "1a", 0.0101, 0.0767, 0.7611], ["S", "1a", 0.3236, 0.4188, 0.7597], ["S", "1a", 0.3276, 0.5646, 0.3522], ["S", "1a", 0.327, 0.8299, 0.5511], ["S", "1a", 0.3373, 0.291, 0.1636], ["S", "1a", 0.3653, 0.6865, 0.9403], ["S", "1a", 0.6584, 0.6185, 0.1629], ["S", "1a", 0.6633, 0.8862, 0.3526], ["S", "1a", 0.6859, 0.1676, 0.5398], ["S", "1a", 0.6654, 0.7433, 0.7325], ["S", "1a", 0.6676, 0.9907, 0.9388], ["S", "1a", 0.9715, 0.3829, 0.9431], ["S", "1a", 0.9998, 0.229, 0.3522], ["S", "1a", 1.0054, 0.492, 0.551]], "relaxed_in": "r²SCAN+rVV10", "before_relaxation": {"source": "a calculated one from the Materials Project", "space_group": "P1", "cell": {"a": 6.756, "b": 6.757, "c": 15.582, "alpha": 81.41, "beta": 85.33, "gamma": 60.01}, "sites": [["In", "1a", 0, 0, 0], ["In", "1a", 0.0011, 0.5733, 0.257], ["In", "1a", 0.3231, 0.9265, 0.2578], ["In", "1a", 0.337, 0.3343, 0], ["In", "1a", 0.6762, 0.2473, 0.2596], ["Ga", "1a", 0.0019, 0.4364, 0.6976], ["Ga", "1a", 0.3363, 0.7666, 0.6976], ["Ga", "1a", 0.3421, 0.4875, 0.5048], ["Ga", "1a", 0.6632, 0.843, 0.5051], ["Ga", "1a", 0.6654, 0.668, 0.0097], ["S", "1a", 0.0013, 0.9404, 0.1614], ["S", "1a", 0.0229, 0.0885, 0.7375], ["S", "1a", 0.3166, 0.4391, 0.739], ["S", "1a", 0.3305, 0.5572, 0.3417], ["S", "1a", 0.3393, 0.8127, 0.5365], ["S", "1a", 0.3451, 0.2794, 0.1613], ["S", "1a", 0.362, 0.6883, 0.9406], ["S", "1a", 0.6617, 0.6213, 0.1578], ["S", "1a", 0.6651, 0.8844, 0.3419], ["S", "1a", 0.6667, 0.1563, 0.5317], ["S", "1a", 0.668, 0.738, 0.7365], ["S", "1a", 0.6688, 0.996, 0.9391], ["S", "1a", 0.9765, 0.3801, 0.9434], ["S", "1a", 0.998, 0.2231, 0.3424], ["S", "1a", 0.9985, 0.4972, 0.5363]]}}, "values": {"formation_energy_eV_per_atom": -0.751, "energy_above_hull_meV_per_atom": 51, "cohesive_energy_eV_per_atom": 3.73, "band_gap_eV": 1.1, "gap_is_direct": true, "least_direct_gap_eV": 1.1, "density_g_per_cm3": 4.09, "volume_Å3_per_atom": 22.78, "magnetic_order": "none", "dimensions_of_bonding": 2, "is_polar": true, "nearest_neighbours_Å": {"Ga–S": 2.21, "In–S": 2.45}, "neighbours": {"In1 and In4": "4 S at 2.45 to 2.48 Å [InS₄ tetrahedron]", "In2, In3 and In5": "6 S at 2.51 to 2.77 Å [InS₆ octahedron, uneven bonds, angles 83 to 101°]", "Ga1, Ga2, Ga3 and Ga4": "4 S at 2.21 to 2.43 Å [GaS₄, with angles of 94 to 121°]", "Ga5": "4 S (1 at 2.21 and 3 at 2.30 Å) [GaS₄ tetrahedron, angles 98 to 121°]", "S1 and S6": "4 In at 2.45 to 2.73 Å", "S2, S3 and S10": "2 Ga at 2.21 to 2.25 Å (111 to 115° apart)", "S4 and S8": "1 Ga at 2.21 to 2.43 Å and 3 In at 2.60 to 2.77 Å", "S5, S11 and S15": "3 Ga at 2.30 to 2.37 Å", "S7, S12 and S13": "1 Ga at 2.30 Å and 2 In at 2.48 Å", "S9 and S14": "3 In at 2.51 to 2.54 Å"}, "shortest_distances_of_other_pairs_Å": {"Ga–Ga": 3.18, "In–In": 3.74, "In–Ga": 3.81}, "lowest_mixture_of_other_formulas": [{"formula": "Ga2S3", "space_group": "Cc", "share_of_atoms": 0.5, "formation_energy_eV_per_atom": -0.816, "structure_is_from": "the Materials Project"}, {"formula": "In2S3", "space_group": "I4_1/amd", "share_of_atoms": 0.5, "formation_energy_eV_per_atom": -0.772, "structure_is_from": "the Materials Project"}], "energy_above_that_mixture_meV_per_atom": 43}, "measured": ["Measured on InGaS3 (P61): band gap 2.73 eV (imaging spectroscopic ellipsometry)."], "notes_on_the_results": {"notes": ["DFT reaches this structure both by itself and after a learned potential has taken the relaxation's first steps. No distortion of lower symmetry was looked for, except any that an order of spins or orbitals brings, so the crystal may be unstable against one.", "The crystal's relaxation moved far from the starting structure.", "Through their 4 S, In1 and In4 each share corners with 6 In (In–S–In 100 to 128°) and 3 Ga. Through their 6 S, In2, In3 and In5 each share edges with 6 In, and corners with 2 In (In–S–In 123 to 128°) and 2 Ga. Through its 4 S, each Ga shares edges with 0 to 2 Ga, and corners with 0 to 9 In and 0 to 5 Ga (Ga–S–Ga 99 to 121°).", "The strongest bonds, judged by their lengths, form layers, and the shortest contact between those is Ga–S at 3.50 Å.", "The crystal lies 51 meV per atom above another structure of this formula, one from the Materials Project in space group Cmc2_1. That structure has a formation energy of −0.803 eV per atom and 22.3 Å³ per atom, and is listed with 10 atoms in its primitive cell. On its own mesh of k-points, that structure's gap is 2.3 eV in r²SCAN+rVV10. The Materials Project or the COD lists a sample in that space group.", "No moments survive from a start with parallel spins.", "The band gap is direct, at Γ. The valence bands are as high at the zone-boundary point k = (0, 0, 0.5), to within 0.01 eV. Here k is in the reciprocal axes of the conventional cell.", "At its size, the gap in r²SCAN+rVV10 is typically 20 to 40% too narrow, by our tests, and can be under half the real one."]}, "run_times": {"relaxation_and_ground_state": ["The learned potential PET-MAD, first guess at the structure, which DFT may not use (25 atoms): 15 s on 4 vCPUs (Intel Xeon).", "r²SCAN+rVV10 single point, 2 runs (25 atoms, 24 k-points, spin-polarised): 28 s each on 16 vCPUs (Intel Xeon).", "r²SCAN+rVV10 relaxation, 3 runs (25 atoms): from 33 s (32 k-points, 9 steps) to 92 s (72 k-points, 2 steps) on 16 vCPUs (Intel Xeon), summing to 2.9 min.", "r²SCAN+rVV10 single point with band energies, 2 runs (25 atoms, 24 k-points): 21 s (bands at 14 k-points) and 38 s (bands at 74 k-points) on 16 vCPUs (Intel Xeon).", "Together these used 78 vCPU-minutes."]}}